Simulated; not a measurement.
{"formula": "Fe2AlGe", "space_group": "Fm-3m", "property": "vacancy", "of": {"defect": "Al vacancy", "ends_as": "Fe on Al's site beside a vacancy of Fe", "charge": 0}, "method": {"name": "r²SCAN supercell, relaxed in a fixed cell", "program": "dft", "known_error": "In 25 pure metals the vacancy's energy was 0.3 eV from the measured one on average and up to 1.1 eV off; no alloy or metallic compound was checked, and of magnetic compounds only two oxides, whose O vacancies were 0.3 and 0.9 eV too high."}, "notes": ["It is in an antiferromagnetic supercell of 64 atoms that repeats every 9.9 Å.", "In the compound the chemical potential of Al is at most its element's, and wherever it is lower, the vacancy costs less by as much.", "The remaining notes are on the crystal's structure and ground state.", "r²SCAN puts the magnetic metals Cr, Fe and Co too low in energy beside many of their compounds, so one that has been made can seem unstable, most of all where that element is among its competing phases.", "r²SCAN can give a metal moments that are too large, or that the real one lacks, and can choose the wrong order."], "structure": {"cell": {"a": 5.722}, "sites": [["Fe", "8c", 0.25, 0.25, 0.25], ["Al", "4a", 0, 0, 0], ["Ge", "4b", 0.5, 0.5, 0.5]], "relaxed_in": "r²SCAN", "starting_structure": "a calculated one from the Materials Project"}, "values": {"formation_energy_with_its_atom_put_in_its_element_eV": 0.27, "the_same_with_no_atom_moved_eV": 1.48, "element_as": "fcc Al (space group Fm-3m)", "change_of_net_moment_muB": 1.2}, "ground_state": {"method": "r²SCAN", "program": "dft", "energy_above_hull_meV_per_atom": 198, "magnetic_order": "antiferromagnetic"}, "notes_on_the_results": {"notes": ["Relaxing moves the nearest atoms: 8 Fe by 0.02 to 2.38 Å inwards; 6 Ge by under 0.01 Å on average. One Fe atom moves into the empty site and leaves its own, so the defect is an antisite beside a vacancy of Fe. The distances that shorten by 0.4 Å or more, to under 3.6 Å, are 3 Fe–Fe from 2.86 to 2.43 Å, 3 Fe–Fe from 4.05 to 2.46 Å, 1 Fe–Fe from 4.96 to 2.51 Å and 3 Fe–Ge from 4.74 to 2.93 Å.", "A learned potential (PET-OMat) gave DFT its first guess. It also pushed the atoms around this vacancy to look for other minima, and the lowest that it reached in that way led DFT to the form that counts. Such a search can miss a still lower one. Also relaxed: the same site from the undistorted crystal, 0.75 eV higher (its largest move is Fe's 0.08 Å). That comparison is only on the relaxation's coarser k-points."]}, "run_times": {"this_property": ["The learned potential PET-OMat, relaxations of a supercell with a vacancy (63 atoms, 1 defect position): 47 s on 16 vCPUs (AMD EPYC).", "r²SCAN relaxation in a fixed cell, 3 runs (3×3×3 k-mesh, spin-polarised): from 37 s (63 atoms, 5 steps) to 81 s (63 atoms, 4 steps) on 16 vCPUs (AMD EPYC), summing to 3.2 min.", "r²SCAN single point, 2 runs (4 atoms, spin-polarised): 8 s (432 k-points) and 20 s (3,456 k-points) on 4 vCPUs (AMD EPYC).", "r²SCAN single point, 2 runs (63 atoms, spin-polarised): 39 s (3×3×3 k-mesh) and 3.7 min (6×6×6 k-mesh) on 16 vCPUs (AMD EPYC).", "Together these used 2.2 vCPU-hours.", "Its runs, timed or not, include those on the perfect crystal, but not any shared ones behind its element's energy."]}}